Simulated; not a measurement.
{"material": "amorphous SiO₂/largely crystalline HfO₂ with an oxide layer of 50% Dy and 50% La, at 3.6×10¹⁴ cations/cm²", "family": "thinner and thicker dipole layers between amorphous silica and largely crystalline hafnia", "design": {"dopant": "La", "codopant": "Dy", "share": 50, "cations": 4}, "added_cations_1e14_per_cm2": {"Dy": 1.81, "La": 1.81}, "method": "Learned potentials made this structure. NEP89 quenched the two films, and PET-MAD relaxed them, and then, with every mass set to 25 u, melted the middle of the stack at 5000 K, held it at 3200 K for 4.5 ps, cooled it to 1400 K in 9 ps and then to 100 K, and relaxed it. r²SCAN in our DFT code at 500 eV (PAW, Γ point, dipole correction) then relaxed it for up to 12 steps, towards 0.12 eV/Å. Atoms tagged 0 stayed where the potentials put them, and those tagged 2 moved as one body. The undoped stacks' and crystalline oxides' values were calculated beforehand in our DFT code, with the same PAW files. A threshold shift is the vacuum step of a blank, which is the same stack with a layer of HfO₂, less this stack's. The learned potential is poor for open 4f shells, so it melted Y in place of Dy, and only the DFT relaxation tells the two apart. There Dy is trivalent, with its 4f electrons held in the core, so their levels are left out of the gap. The blank's layer has as many cations as this one. What HSE06 adds to the blank is taken from a blank with eight. No cell was tested for whether bonds still join the silica to the hafnia.", "check_against_measurements": "At this dose the method failed its check. With La, Al and Y, mean shifts from the blank were 0.165 V off, where predicting no shift gives 0.166, though the three came out in the measured order. From the stack with no layer, which wasn't the check's zero, they were 0.05 V off. The measured values were interpolated or scaled from other doses, and the other elements and quantities are unchecked at this one. Measured with Dy alone, in other stacks: about −0.25 V from a 1 nm cap, of which an unknown share reached the interface (Van Elshocht et al., Journal of Vacuum Science and Technology B 27, 209, 2009). Measured with La alone, in other stacks: −55 mV for each 10¹⁴/cm² (Suarez-Segovia et al., IEEE Electron Device Letters), and −0.35 V from a cap of unknown dose (Sato et al., VLSI Symposium 2008).", "limits": "There is no silicon channel, gate metal or fixed charge, and the layer was put at the interface by hand. The potentials have no explicit long-range electrostatics. PET-MAD's energies favour large dipoles more than r²SCAN's do, so it probably exaggerates differences between layers. The slab's free faces can set its gap. The melt's height is fixed by an assumed volume for each oxide, which the added thickness mostly repeats.", "note": "This is one small glass. Its step scatters from glass to glass by 0.6 to 1.2 V, depending on the layer, so only the mean of many is a prediction. A state's shares are as our DFT code divides it among the atoms, and another division would give other shares.", "caution": "Some of these results are doubtful; see the notes after them.", "zero_of_the_shifts": "The blank only adds HfO₂ to HfO₂, which should shift nothing, yet its vacuum step lies 0.21 ± 0.05 V from that of the stack with no layer, for an unknown cause. So the zero of these shifts is unsure by about that much, and those from the blank were mostly more negative than the measured ones.", "threshold_shift_of_all_cells_V": {"mean": -0.312, "standard_error": 0.072, "cells": 128, "mean_from_the_stack_with_no_layer": -0.099}, "r2SCAN": {"vacuum_step_hafnia_less_silica_eV": -1.898, "slab_gap_eV": 4.131, "highest_filled_state_shares": {"O": 0.93, "Si": 0.01, "Hf": 0.03, "Dy": 0.0, "La": 0.03}, "lowest_empty_state_shares": {"O": 0.4, "Si": 0.01, "Hf": 0.59, "Dy": 0.0, "La": 0.0}, "threshold_shift_V": 0.569, "largest_force_left_eV_per_angstrom": 0.096, "dopants": {"Dy": {"effective_coordination_number": 5.16, "oxygen_bond_angstrom": 2.276, "share_of_its_oxygens_on_Si": 0.5, "share_of_its_oxygens_on_Hf": 0.7}, "La": {"effective_coordination_number": 4.69, "oxygen_bond_angstrom": 2.396, "share_of_its_oxygens_on_Si": 0.4, "share_of_its_oxygens_on_Hf": 0.6}}, "Si_O_Si_bridges": 42, "oxygens_on_one_Si": 12, "O_O_bonds": 0}, "structure_from_the_learned_potentials": {"cell_angstrom": [10.5, 10.5, 28.0], "elements": "O Si O O Si O O O Si O O O Si Si O O Si O O Si Si Si O O O O O O O Si Si O O Si O Si Si O Si O O O O O O O Si O O Si O Si O Si O Si O O O Si O O O Si O O Si Si O O O O O O Hf O O Hf O Hf O Hf O O Hf O O O O O O Hf O O Hf Hf O O Hf O Hf O O O O O O Hf Hf Hf O Hf O Hf Hf O Hf O O O O Hf O O O Hf Hf O O Hf O O O Hf O O Hf O O O Hf O O O O O Dy La O O La O O Dy", "tags": "1110100111100111100000000110110111001101000010001111101001101001000010112221222212112121221121211111221121111122211211221122122112221211122212211111111111", "positions_angstrom": [[7.211, 6.413, 15.134], [8.125, 6.99, 11.949], [5.961, 6.176, 9.213], [5.727, 4.44, 7.422], [2.747, 8.202, 11.007], [9.86, 3.636, 6.022], [4.069, 10.345, 7.761], [7.805, 7.463, 10.447], [8.292, 9.862, 12.077], [6.902, 3.886, 9.801], [2.703, 7.395, 12.382], [3.89, 1.062, 5.419], [5.192, 7.603, 6.207], [6.079, 1.106, 11.322], [0.893, 5.136, 10.411], [3.221, 5.713, 9.208], [1.657, 6.164, 9.372], [2.062, 2.992, 5.771], [9.553, 6.292, 6.18], [6.739, 4.906, 8.58], [4.602, 10.347, 6.216], [10.162, 10.208, 6.648], [0.714, 2.523, 7.959], [4.682, 3.587, 5.334], [3.867, 2.398, 7.677], [5.462, 8.065, 16.959], [2.038, 1.543, 12.356], [0.279, 1.008, 5.851], [8.89, 2.273, 9.104], [8.468, 8.621, 9.49], [3.622, 2.554, 6.058], [1.563, 7.631, 10.029], [5.181, 1.729, 12.491], [3.538, 1.224, 17.802], [6.201, 0.14, 6.383], [4.479, 6.776, 9.05], [6.5, 5.513, 13.973], [0.536, 1.272, 10.371], [4.22, 1.172, 8.703], [3.0, 1.311, 9.759], [7.399, 4.626, 5.446], [4.439, 8.884, 5.509], [8.222, 4.952, 7.894], [5.248, 6.187, 5.412], [5.502, 1.128, 9.743], [1.017, 6.368, 7.888], [5.783, 4.693, 5.83], [9.318, 7.638, 8.516], [9.536, 6.158, 12.14], [10.353, 4.828, 11.621], [2.365, 9.762, 11.174], [2.013, 0.82, 10.928], [9.059, 9.632, 10.628], [8.778, 4.847, 6.347], [6.704, 10.136, 11.752], [7.301, 9.563, 6.886], [8.658, 9.953, 6.107], [9.107, 0.164, 13.179], [7.251, 4.052, 14.126], [10.303, 7.266, 7.272], [7.494, 1.924, 11.315], [10.142, 0.188, 8.202], [4.367, 7.405, 7.577], [8.128, 2.983, 10.327], [7.586, 9.566, 8.489], [0.325, 8.695, 6.618], [10.347, 1.604, 8.97], [0.586, 2.57, 6.343], [9.219, 3.826, 11.135], [6.732, 8.081, 6.484], [4.956, 0.544, 17.211], [4.162, 7.925, 10.179], [8.794, 9.515, 20.651], [5.295, 6.792, 20.85], [1.796, 8.267, 22.236], [7.094, 5.397, 18.892], [3.537, 1.871, 22.66], [0.042, 0.43, 21.13], [5.288, 4.263, 20.654], [0.042, 5.679, 21.137], [1.86, 5.69, 17.154], [5.297, 8.266, 22.241], [0.225, 3.233, 15.555], [0.007, 8.15, 18.877], [7.043, 0.428, 21.137], [3.639, 5.316, 18.993], [7.041, 1.868, 22.665], [0.287, 2.967, 18.346], [0.045, 9.562, 22.603], [1.793, 6.792, 20.848], [8.356, 8.343, 12.834], [8.863, 4.054, 18.535], [1.792, 1.543, 20.844], [8.649, 2.724, 16.953], [8.789, 3.015, 22.241], [1.601, 9.456, 18.435], [3.535, 0.227, 19.105], [7.027, 2.868, 18.878], [7.037, 1.566, 17.372], [7.097, 8.177, 18.788], [1.789, 3.014, 22.237], [7.048, 9.562, 22.613], [3.397, 8.316, 18.482], [8.737, 0.208, 16.818], [3.544, 7.122, 22.66], [4.927, 5.138, 13.972], [5.343, 5.521, 17.029], [5.376, 4.08, 18.401], [10.43, 1.576, 16.826], [3.749, 6.796, 17.172], [0.041, 1.868, 22.661], [3.543, 5.679, 21.135], [8.794, 6.793, 20.849], [1.298, 2.373, 13.972], [1.811, 4.273, 18.575], [8.792, 1.545, 20.848], [0.079, 6.84, 17.191], [8.789, 8.023, 16.86], [3.547, 9.565, 22.612], [0.046, 7.12, 22.664], [0.058, 5.408, 19.006], [8.814, 9.325, 18.492], [5.3, 9.513, 20.655], [5.293, 1.541, 20.851], [2.955, 3.174, 14.552], [8.796, 8.266, 22.238], [7.042, 5.678, 21.138], [8.909, 5.426, 17.04], [0.014, 6.578, 15.143], [3.542, 0.429, 21.134], [7.032, 4.311, 22.615], [1.799, 9.514, 20.65], [2.076, 0.811, 17.228], [5.289, 3.016, 22.24], [7.012, 0.174, 18.915], [10.471, 0.247, 18.842], [5.319, 9.317, 18.522], [8.783, 4.265, 20.657], [7.046, 7.118, 22.666], [1.789, 4.263, 20.654], [7.086, 6.77, 17.198], [0.034, 4.31, 22.611], [3.538, 4.314, 22.612], [5.766, 2.902, 16.584], [6.892, 6.15, 12.521], [0.504, 4.201, 13.0], [5.131, 2.963, 14.282], [9.9, 9.178, 14.8], [1.02, 8.658, 16.686], [3.268, 7.23, 15.41], [2.531, 5.851, 13.955], [0.568, 0.759, 15.058], [3.534, 2.819, 18.194], [9.286, 4.751, 14.899]]}, "structure_after_r2SCAN": {"cell_angstrom": [10.5, 10.5, 28.0], "elements": "O Si O O Si O O O Si O O O Si Si O O Si O O Si Si Si O O O O O O O Si Si O O Si O Si Si O Si O O O O O O O Si O O Si O Si O Si O Si O O O Si O O O Si O O Si Si O O O O O O Hf O O Hf O Hf O Hf O O Hf O O O O O O Hf O O Hf Hf O O Hf O Hf O O O O O O Hf Hf Hf O Hf O Hf Hf O Hf O O O O Hf O O O Hf Hf O O Hf O O O Hf O O Hf O O O Hf O O O O O Dy La O O La O O Dy", "tags": "1110100111100111100000000110110111001101000010001111101001101001000010112221222212112121221121211111221121111122211211221122122112221211122212211111111111", "positions_angstrom": [[7.406, 6.54, 14.994], [8.133, 7.068, 11.921], [5.962, 6.175, 9.217], [5.727, 4.44, 7.422], [2.75, 8.241, 10.964], [9.86, 3.636, 6.022], [4.069, 10.345, 7.761], [7.812, 7.514, 10.42], [8.294, 9.925, 12.023], [6.91, 3.898, 9.811], [2.649, 7.398, 12.31], [3.89, 1.062, 5.419], [5.192, 7.603, 6.207], [6.09, 1.128, 11.284], [0.862, 5.205, 10.36], [3.224, 5.724, 9.231], [1.669, 6.211, 9.353], [2.062, 2.992, 5.771], [9.553, 6.292, 6.18], [6.739, 4.906, 8.58], [4.602, 10.347, 6.216], [10.162, 10.208, 6.648], [0.714, 2.523, 7.959], [4.682, 3.587, 5.334], [3.867, 2.398, 7.677], [5.705, 8.335, 16.773], [2.113, 1.625, 12.298], [0.279, 1.008, 5.851], [8.892, 2.278, 9.09], [8.495, 8.652, 9.471], [3.622, 2.554, 6.058], [1.58, 7.7, 9.959], [5.211, 1.77, 12.449], [3.761, 1.491, 17.574], [6.201, 0.14, 6.383], [4.479, 6.776, 9.05], [6.608, 5.614, 13.91], [0.535, 1.281, 10.375], [4.22, 1.172, 8.703], [2.996, 1.298, 9.736], [7.399, 4.626, 5.446], [4.439, 8.884, 5.509], [8.222, 4.952, 7.894], [5.248, 6.187, 5.412], [5.513, 1.156, 9.717], [1.017, 6.368, 7.888], [5.783, 4.693, 5.83], [9.318, 7.638, 8.516], [9.504, 6.173, 12.138], [10.349, 4.883, 11.567], [2.349, 9.789, 11.206], [2.018, 0.844, 10.911], [9.084, 9.682, 10.593], [8.778, 4.847, 6.347], [6.702, 10.15, 11.701], [7.301, 9.563, 6.886], [8.658, 9.953, 6.107], [9.082, 0.278, 13.109], [7.394, 4.174, 14.011], [10.303, 7.266, 7.272], [7.518, 1.926, 11.298], [10.142, 0.188, 8.202], [4.367, 7.405, 7.577], [8.143, 2.996, 10.314], [7.586, 9.566, 8.489], [0.325, 8.695, 6.618], [10.347, 1.604, 8.97], [0.586, 2.57, 6.343], [9.25, 3.83, 11.116], [6.732, 8.081, 6.484], [5.17, 0.808, 16.973], [4.171, 7.951, 10.163], [9.033, 9.801, 20.436], [5.534, 7.078, 20.635], [2.034, 8.553, 22.021], [7.326, 5.675, 18.699], [3.776, 2.157, 22.445], [0.28, 0.716, 20.915], [5.527, 4.549, 20.438], [0.28, 5.965, 20.922], [2.108, 5.921, 16.911], [5.536, 8.552, 22.025], [0.46, 3.484, 15.464], [0.235, 8.422, 18.673], [7.282, 0.714, 20.922], [3.852, 5.585, 18.792], [7.279, 2.154, 22.45], [0.486, 3.238, 18.206], [0.284, 9.848, 22.388], [2.031, 7.078, 20.633], [8.42, 8.42, 12.787], [9.1, 4.315, 18.344], [2.03, 1.829, 20.629], [8.86, 3.002, 16.754], [9.028, 3.301, 22.026], [1.835, 9.711, 18.22], [3.783, 0.52, 18.891], [7.262, 3.144, 18.7], [7.262, 1.852, 17.196], [7.332, 8.455, 18.597], [2.028, 3.3, 22.022], [7.287, 9.848, 22.398], [3.629, 8.607, 18.282], [8.943, 0.466, 16.668], [3.783, 7.408, 22.445], [5.041, 5.233, 13.987], [5.566, 5.796, 16.86], [5.593, 4.355, 18.21], [10.624, 1.808, 16.697], [3.988, 7.09, 16.976], [0.28, 2.153, 22.446], [3.781, 5.965, 20.92], [9.032, 7.079, 20.634], [1.446, 2.56, 13.872], [2.042, 4.523, 18.359], [9.03, 1.831, 20.633], [0.312, 7.071, 16.999], [9.022, 8.27, 16.655], [3.786, 9.85, 22.396], [0.285, 7.406, 22.449], [0.314, 5.695, 18.79], [9.039, 9.582, 18.289], [5.539, 9.799, 20.44], [5.532, 1.827, 20.636], [3.123, 3.301, 14.453], [9.034, 8.552, 22.023], [7.281, 5.964, 20.923], [9.14, 5.683, 16.868], [0.234, 6.757, 14.968], [3.781, 0.715, 20.919], [7.271, 4.596, 22.399], [2.038, 9.8, 20.435], [2.296, 1.064, 17.022], [5.528, 3.302, 22.024], [7.223, 0.454, 18.719], [10.708, 0.521, 18.636], [5.552, 9.603, 18.309], [9.022, 4.551, 20.441], [7.285, 7.404, 22.45], [2.028, 4.549, 20.439], [7.315, 7.024, 17.022], [0.273, 4.596, 22.396], [3.776, 4.6, 22.396], [5.963, 3.173, 16.444], [6.86, 6.268, 12.444], [0.579, 4.308, 12.922], [5.27, 3.058, 14.187], [10.109, 9.366, 14.61], [1.273, 8.881, 16.49], [3.532, 7.496, 15.216], [2.622, 5.973, 13.98], [0.686, 0.976, 14.928], [3.739, 3.083, 17.987], [9.441, 4.929, 14.753]]}, "notes_on_the_results": {"known_limit": "Where our DFT code holds a lanthanide's 4f shell in the core, it uses pslibrary's PAW files with an added f projector. That projector was set by agreement with VASP, so a repeat in VASP isn't wholly independent. "}, "run_times": ["melt and quench of 2 cells with the learned potential PET-MAD, 64 runs (154 atoms): 1,974 to 5,751 s each on 4 vCPUs (AMD EPYC, Intel Xeon).", "r²SCAN relaxation in our DFT code, 128 runs (154 atoms): 101 to 719 s each on 16 vCPUs (AMD EPYC, Intel Xeon).", "HSE06 single point in our DFT code, 4 runs (154 atoms): 476 to 935 s each on 16 vCPUs (AMD EPYC, Intel Xeon)."]}